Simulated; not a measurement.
{"formula": "Cr3S4", "space_group": "C2/m", "property": "orbital make-up of the electronic states", "method": {"name": "r²SCAN, with Löwdin's projections of the states", "program": "our DFT code", "known_error": "In our tests on 61 crystals, our DFT code and VASP agreed within 0.05 eV on a centre and 1 point on a share nine times in ten, but another choice of orbitals often changes a share by 10 to 60% of itself, and typically moves a centre by 0.1 eV, or by 0.3 for an early metal's d and 0.7 for a metal's p."}, "notes": ["Our DFT code projects the states on free atoms' orbitals, made orthogonal by Löwdin's method, and our own script averages over energy, so counts and shares are approximate.", "A shell's centre is the mean energy of the middle 80% of its filled states, over all its element's atoms, and its marks are the means around their 10% and 90% points. Its count includes its share of the bonds, so a formally empty shell has one too.", "Energies are from the Fermi level, and states are counted down to −17 eV. A shell may have gaps between its marks, so its centre is a mean and needn't be a level. Weight in a distant band can pull a mark far out, and the centre too.", "Densities of states are of both spins, and are converged to about 5%, except beside narrow peaks and in dips. Those at the Fermi level are averaged over about 0.1 eV, so beside a steep edge they take in its tail.", "The rest of the states lies in shells that aren't named, such as most elements' outer s, or in no orbital, as between the atoms. Most metals' empty p shells aren't projected on, so their neighbours' counts and shares take in part of that weight.", "The remaining notes are on the crystal's structure and ground state.", "Without a U, r²SCAN can turn an insulating sulfide or selenide with moments into a metal, as r²SCAN did GaV₄S₈ in our tests, though most such metals had no gap in HSE06 either.", "r²SCAN can give a metal moments that are too large, or that the real one lacks, and can choose the wrong order.", "r²SCAN's large moments on Cr made several metals' volumes over 5% too large in our tests."], "caution": "The crystal's structure or ground state is in some doubt; see the notes after the results.", "values": {"filled_shells": {"Cr 3d": {"electrons_per_atom": 4.8, "centre_eV": -3.0, "lower_mark_eV": -6.3, "upper_mark_eV": -1.2}, "S 3p": {"electrons_per_atom": 4.7, "centre_eV": -4.32, "lower_mark_eV": -6.3, "upper_mark_eV": -2.0}}, "states_at_the_fermi_level_per_eV_per_atom": 0.19, "mean_states_per_eV_per_atom_in_ranges_from_the_fermi_level": {"−1.5 to 0 eV": 0.25, "−0.3 to 0 eV": 0.44, "0 to 0.3 eV": 0.22, "0 to 1.5 eV": 0.52}, "shares_at_the_fermi_level_percent": {"Cr 3d": 74, "S 3p": 18, "the rest": 8}, "states_at_the_fermi_level_per_eV_per_atom_of_its_element": {"Cr 3d": 0.32, "S 3p": 0.057}}, "structure": {"cell": {"a": 12.665, "b": 3.47, "c": 5.966, "beta": 116.75}, "sites": [["Cr", "2a", 0, 0, 0], ["Cr", "4i", 0.2588, 0, 0.2794], ["S", "4i", 0.1242, 0, 0.4558], ["S", "4i", 0.3628, 0, 0.0196]], "relaxed_in": "r²SCAN", "starting_structure": "a calculated one from the Materials Project"}, "ground_state": {"method": "r²SCAN", "program": "our DFT code", "energy_above_hull_meV_per_atom": 0, "magnetic_order": "antiferromagnetic"}, "notes_on_the_results": {"notes": ["Within 1.5 eV of the Fermi level the density of states, per eV and atom and averaged over about 0.1 eV, is highest (0.98) at +1.00 eV. It stays above half of that from +0.63 to +1.38 eV. Unaveraged, it is under 0.002, as in a gap or a very light band, from about −0.97 to −0.42 eV.", "The remaining notes are on the crystal's structure and ground state.", "Against the structure on which the magnetic orders were first compared, the lowest one's relaxation strains the crystal by up to 1.9% and shifts atoms by up to 0.07 Å."]}, "run_times": {"this_property": ["Our DFT code, r²SCAN single point with density of states (14 atoms, 11×11×11 k-mesh, 20×20×20 k-mesh for the density of states, spin-polarised): 4.5 min on 16 vCPUs (Intel Xeon)."]}}